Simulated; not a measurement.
{"formula": "Sn4AsTe3", "space_group": "P4/mmm", "property": "optical response and colour of a metal", "method": {"name": "r²SCAN+rVV10", "program": "dft", "known_error": "In our tests on 21 metals, its reflectance near 633 nm missed the measured one by 4 percentage points in the median, but by 19 to 28 in copper, TiN and AuAl₂, and in an earlier test by 38 in VN."}, "notes": ["The spectrum is that of independent particles, without local fields or spin–orbit coupling. The free electrons' damping isn't calculated, but taken as 0.1 eV. The transitions between bands are smeared by 0.1 eV, and their lifetimes, which would smooth peaks and dips, are left out.", "A reflectance is a flat surface's at normal incidence, and the colour is that of its mirror reflection in daylight. They and ε are means over polarisations. The film is free-standing and has that mean ε, and the sunlight is AM1.5G. The sphere is far smaller than the wavelength, and a value for a range is a mean over photon energy. The dip is the lowest clear local minimum from 390 to 750 nm, and its place is only rough.", "The lowest plasmon is taken as the first energy at which ε₁ rises through zero with an ε₂ under 2, or under 5 if that zero is sharp. The strongest peak of energy loss can lie far higher. Over 8 eV ε₁ often grazes zero, so the plasmon can be many eV wide, and another zero could have counted. Its energy hasn't been tested against measurement."], "structure": {"cell": {"a": 4.351, "c": 12.456}, "sites": [["Sn", "1a", 0, 0, 0], ["Sn", "1b", 0, 0, 0.5], ["Sn", "2h", 0.5, 0.5, 0.228], ["As", "1c", 0.5, 0.5, 0], ["Te", "1d", 0.5, 0.5, 0.5], ["Te", "2g", 0, 0, 0.2501]], "relaxed_in": "r²SCAN+rVV10", "starting_structure": "a calculated one from the Alexandria database"}, "values": {"unscreened_plasma_energy_of_free_electrons_eV": 3.92, "least_unscreened_plasma_energy_over_polarisations_eV": 2.59, "polarisation_of_plasmon_and_onset": "across c", "lowest_plasmon_eV": 15.06, "interband_onset_eV": null, "reflectance_percent": {"450 nm": 73, "550 nm": 74, "633 nm": 77, "650 nm": 76}, "permittivity_at_633_nm": {"ε1": -27, "ε2": 47}, "dip_in_reflectance": {"wavelength_nm": 500, "reflectance_percent": 69}, "interband_ε2": {"0.5 eV": 31, "0.75 eV": 6.4, "1 eV": 13, "1.25 eV": 43, "1.5 eV": 76, "2 eV": 42, "3 eV": 14, "5 eV": 2.5}, "plasmonic_quality_−ε1/ε2_at_633_nm": 0.58, "colour_CIELAB": {"L*": 89, "a*": 3, "b*": 2, "C*": 3}, "sunlight_absorbed_by_an_opaque_piece_percent": 31, "daylight_through_a_10_nm_film_percent": 12, "width_of_hyperbolic_range_eV": 0.0, "absorption_of_a_small_sphere_in_water_um2_per_um3": {"400 to 700 nm": 8.2, "700 to 1350 nm": 1.5}, "mean_interband_ε2_from_800_to_2500_nm": 30}, "ground_state": {"method": "r²SCAN+rVV10", "program": "dft", "energy_above_hull_meV_per_atom": 57, "magnetic_order": "none"}, "notes_on_the_results": {"notes": ["The free electrons' plasma energy is 3.92 eV (4.4 across c and 2.6 along c). The plasmon is given for light polarised across c, where the crystal conducts best. That polarisation's ε₁ first rises through zero at 0.79 eV, but with an ε₂ of 11 that is too damped to count as a plasmon. The lowest zero that is sharp, or has little loss, is the plasmon at 15.06 eV.", "Up to 8 eV, the mean ε₂ of the transitions between bands has local peaks of 82 at 1.6 eV and 5.6 at 6.0 eV. For light polarised across c, the ε₂ of the transitions between bands is already over 1 at 0.3 eV, the lowest energy that is looked at, so no onset is given. A clear window, in which it stays under 1 just above the plasmon, is looked for only where the plasmon lies under 5 eV.", "Between 0.5 and 5 eV, a small sphere of it in water absorbs with its most prominent peak at 4.86 eV, where its cross-section for each volume is 199 μm² per μm³ and ε is −3.2 + 2.4i. The sphere's plasmon needs ε₁ near −3.5 and a small ε₂.", "From 1.59 eV to 1.79 eV, ε₁ is negative for one polarisation and positive for another, and that is the widest of several such stretches. But to count as hyperbolic it has to be larger in size than ε₂ in both, and no such range is 0.05 eV wide. Within that stretch it comes nearest at 1.68 eV, where ε is −19 + 74i across c and 19 + 82i along c."]}, "run_times": {"this_property": ["r²SCAN+rVV10 single point with independent-particle optics (8 atoms, 256 k-points, 128-point k-mesh for the optics, 125 bands, k·p interpolation between the k-points): 68 s on 4 vCPUs (AMD EPYC)."]}}